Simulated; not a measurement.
{"formula": "Au14GaGe", "space_group": "Amm2", "property": "relaxed structure and formation energy", "method": {"name": "r²SCAN", "program": "dft", "known_error": "On alloys and other crystals with few anions or none in our tests, it missed measured formation enthalpies by 0.05 eV per atom and volumes by 1.5% on average. Its competing phases and elements may have used any of our builds. Put on one zero, their energies agreed within 0.13 meV per atom in nine of ten, but about one magnetic run in fifty ended in another state."}, "notes": ["The values with spin–orbit coupling rest on a further run, with no atom moved. All the others leave it out.", "The hull is built from a list of measured and predicted phases of these elements, in the same method. Most of those were relaxed by a learned potential and then loosely by DFT, which in a few left the potential's cell as it was.", "In our tests the cohesive energies of 22 transition metals missed by 0.4 eV per atom on average, and a compound carries its elements' errors in proportion.", "The states at the Fermi level are averaged over about 0.1 eV.", "A label such as Au1 counts that element's sites, in the structure's order.", "The formation energy is relative to fcc Au, α-Ga and diamond Ge.", "Our list of phases has no other structure of this formula, so none was compared."], "values": {"formation_energy_eV_per_atom": 0.028, "energy_above_hull_meV_per_atom": 58, "cohesive_energy_eV_per_atom": 3.39, "band_gap_eV": 0.0, "states_at_fermi_level_per_eV_per_atom": 0.25, "unenhanced_sommerfeld_coefficient_mJ_per_K2_per_mol_of_atoms": 0.59, "density_g_per_cm3": 17.2, "volume_Å3_per_atom": 17.49, "magnetic_order": "none", "formation_energy_with_spin_orbit_eV_per_atom": 0.029, "band_gap_with_spin_orbit_eV": 0.0, "states_at_fermi_level_with_spin_orbit_per_eV_per_atom": 0.27, "dimensions_of_bonding": 3, "is_polar": true, "nearest_neighbours_Å": {"Au–Ga": 2.83, "Au–Ge": 2.84, "Au–Au": 2.88}, "neighbours": {"Au1, Au2 and Au5": "12 Au at 2.89 to 2.97 Å [anticuboctahedron]", "Au3": "11 Au at 2.89 to 2.94 Å and 1 Ge at 2.95 Å [anticuboctahedron]", "Au4": "11 Au at 2.88 to 2.94 Å and 1 Ga at 2.90 Å [anticuboctahedron]", "Au6": "8 Au at 2.88 to 2.96 Å, 2 Ge at 2.88 and 2.95 Å and 2 Ga at 2.89 and 2.94 Å [anticuboctahedron]", "Au7": "1 Ga at 2.83 Å, 1 Ge at 2.84 Å and 10 Au at 2.89 to 2.97 Å [anticuboctahedron]", "Ga": "10 Au at 2.83 to 2.94 Å and 2 Ge at 2.94 Å [anticuboctahedron]", "Ge": "10 Au (4 at 2.84, 2 at 2.88 and 4 at 2.95 Å) and 2 Ga at 2.94 Å [anticuboctahedron]"}, "lowest_mixture_of_other_formulas": [{"formula": "Au", "share_of_atoms": 0.781}, {"formula": "Au3Ga2", "space_group": "Pnma", "share_of_atoms": 0.156, "formation_energy_eV_per_atom": -0.187, "structure_is_from": "Alexandria"}, {"formula": "Ge", "share_of_atoms": 0.062}], "energy_above_that_mixture_meV_per_atom": 58}, "structure": {"cell": {"a": 9.463, "b": 5.885, "c": 10.051}, "sites": [["Au", "2a", 0, 0, 0.0007], ["Au", "2a", 0, 0, 0.5], ["Au", "4c", 0.2469, 0, 0.6683], ["Au", "4c", 0.2523, 0, 0.1669], ["Au", "4d", 0, 0.2482, 0.2522], ["Au", "4e", 0.5, 0.2486, 0.7434], ["Au", "8f", 0.2579, 0.2488, 0.9194], ["Ga", "2b", 0.5, 0, 0.9966], ["Ge", "2b", 0.5, 0, 0.4968]], "relaxed_in": "r²SCAN", "before_relaxation": {"source": "a calculated one from the Alexandria database", "space_group": "Amm2", "cell": {"a": 9.472, "b": 5.977, "c": 10.223}, "sites": [["Au", "2a", 0, 0, 0], ["Au", "2a", 0, 0, 0.4991], ["Au", "4c", 0.248, 0, 0.6677], ["Au", "4c", 0.2518, 0, 0.1666], ["Au", "4d", 0, 0.2488, 0.2509], ["Au", "4e", 0.5, 0.2494, 0.745], ["Au", "8f", 0.2569, 0.2487, 0.9186], ["Ga", "2b", 0.5, 0, 0.9964], ["Ge", "2b", 0.5, 0, 0.4995]]}}, "notes_on_the_results": {"notes": ["DFT reaches this structure both by itself and after a learned potential has taken the relaxation's first steps. No distortion of lower symmetry was looked for, except any that an order of spins or orbitals brings, so the crystal may be unstable against one.", "No lower state came from starting with parallel spins."]}, "run_times": {"relaxation_and_ground_state": ["The learned potential PET-MAD, first guess at the structure, which DFT may not use (16 atoms): 18 s on 4 vCPUs (AMD EPYC).", "r²SCAN single point, 3 runs (16 atoms): from 37 s (120 k-points, light settings) to 43 s (32 k-points, spin-polarised) on 4 vCPUs (Intel Xeon), summing to 2.0 min.", "r²SCAN single point, 3 runs (16 atoms): from 8 s (120 k-points, spin-polarised, light settings) to 70 s (864 k-points) on 16 vCPUs, summing to 1.7 min.", "r²SCAN relaxation, 3 runs (16 atoms): from 7 s (48 k-points, 5 steps) to 55 s (864 k-points, 8 steps) on 16 vCPUs, summing to 1.8 min.", "r²SCAN single point with band energies (16 atoms, 180 k-points, bands at 178 k-points): 72 s on 16 vCPUs (Intel Xeon).", "r²SCAN single point with density of states (16 atoms, 75 k-points, 600-point k-mesh for the density of states): 32 s on 16 vCPUs (Intel Xeon).", "r²SCAN+SOC single point with density of states (16 atoms, 75 k-points, 600-point k-mesh for the density of states): 2.2 min on 16 vCPUs (Intel Xeon).", "Together these used 2.1 vCPU-hours."]}}